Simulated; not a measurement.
{"formula": "K2Mn2(SO4)3", "space_group": "P2_13", "property": "band gap and magnetic moments under pressure", "method": {"name": "r²SCAN+U (U = 1.7 eV on Mn), from cells of slightly less and more volume with the shape and atoms relaxed, at 0 K", "program": "dft", "known_error": "In our tests of r²SCAN on nine mostly stiff crystals without moments, the gap's dE/d ln V was on average 1.0 eV from the measured one and its dE/dP 7 meV per GPa, though a soft crystal's error per GPa can be many times that, and those tests say nothing of a magnet's slopes."}, "notes": ["The remaining notes are on the crystal's structure and ground state.", "In our tests on oxides of divalent Mn or Ni, the gap in r²SCAN with a U was mostly too narrow, by up to 1.8 eV.", "r²SCAN+U can choose the wrong magnetic order, or give one to a crystal that really has none."], "caution": "Some of these results are doubtful; see the notes after them.", "values": {"gap_slope_with_pressure_meV_per_GPa": null, "gap_slope_with_log_volume_eV": null, "least_direct_gap_slope_with_log_volume_eV": null, "log_moment_slope_with_log_volume": null, "hydrostatic_bulk_modulus_GPa": null}, "structure": {"cell": {"a": 10.145}, "sites": [["K", "4a", 0.0519, 0.0519, 0.0519], ["K", "4a", 0.8155, 0.8155, 0.8155], ["Mn", "4a", 0.333, 0.333, 0.333], ["Mn", "4a", 0.5912, 0.5912, 0.5912], ["S", "12b", 0.0152, 0.2225, 0.3761], ["O", "12b", -0.0008, 0.0854, 0.3276], ["O", "12b", 0.0031, 0.0639, 0.7434], ["O", "12b", 0.0348, 0.8147, 0.2247], ["O", "12b", 0.0926, 0.8455, 0.7486]], "relaxed_in": "r²SCAN+U (U = 1.7 eV on Mn)", "starting_structure": "a measured one from the Crystallography Open Database"}, "ground_state": {"method": "r²SCAN+U", "program": "dft", "energy_above_hull_meV_per_atom": 0, "band_gap_eV": 4.95, "magnetic_order": "antiferromagnetic", "kind_of_order_is_decided_in_this_method": false}, "notes_on_the_results": {"notes": ["Under pressure the energy jumps in a strained cell, as it does where the electrons end in another state, so no slope is given.", "A small strain leads to a lower energy, so the structure may be unstable, and these results are for it with its symmetry kept.", "The remaining notes are on the crystal's structure and ground state.", "The magnetic order is undecided, since the lowest states are too close to rank with confidence."]}, "run_times": {"this_property": ["r²SCAN+U relaxation in a fixed cell, 6 runs (76 atoms, 54 k-points, spin-polarised): from 22 min (10 steps) to 53 min (34 steps) on 16 vCPUs (Intel Xeon), summing to 3.2 h.", "r²SCAN+U relaxation in a fixed cell, unconverged, 2 runs (76 atoms, 54 k-points, spin-polarised): 62 min (40 steps) and 3.8 h (41 steps) on 16 vCPUs.", "r²SCAN+U relaxation in a fixed cell, out of memory (76 atoms, 54 k-points, spin-polarised): 12 s on 32 vCPUs (Intel Xeon).", "Together these used 128 vCPU-hours."]}}